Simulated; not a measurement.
{"formula": "Bi2CoO6", "space_group": "P321", "property": "lattice thermal conductivity", "of": {"temperature_K": 300}, "method": {"name": "harmonic phonons by finite displacements in r²SCAN+U", "program": "Our DFT code for the forces and phonopy 4.13 for the interpolation, with our own scripts for the force constants and sums", "known_error": "In our tests of r²SCAN, 11 of 136 crystals with a measured structure had an imaginary mode, and in 7 crystals whose lowest mode was at 20i to 73i cm⁻¹, VASP's lay within 9 cm⁻¹ of it."}, "notes": ["The electrons are smeared by 0.15 eV, which weakens any anomaly that comes from the Fermi surface.", "In a metal an imaginary mode can depend on the functional: in our test on a compound without moments, one of about 70i cm⁻¹ in r²SCAN was a real 75 in PBEsol.", "The k-points can move a metal's low modes far: in our tests a denser mesh raised one by half in one metal, and made a large imaginary one real in another.", "The vibrations are calculated without spin–orbit coupling, which can shift them with such heavy atoms."], "caution": "Some of these results are doubtful; see the notes after them.", "structure": {"cell": {"a": 8.824, "c": 4.921}, "sites": [["Bi", "3e", 0.3731, 0, 0], ["Bi", "3f", 0.7072, 0, 0.5], ["Co", "1a", 0, 0, 0], ["Co", "2d", "1/3", "2/3", 0.4937], ["O", "6g", 0.0863, 0.2018, 0.2187], ["O", "6g", 0.1329, 0.5973, 0.2754], ["O", "6g", 0.2268, 0.4612, 0.7127]], "relaxed_in": "r²SCAN+U (U = 2.3 eV on Co)", "starting_structure": "a calculated one from the Materials Project"}, "values": {"conductivity_W_per_m_K": null}, "ground_state": {"method": "r²SCAN+U", "program": "our DFT code", "energy_above_hull_meV_per_atom": 44, "magnetic_order": "none"}, "notes_on_the_results": {"notes": ["No conductivity was calculated, since the Boltzmann equation needs every phonon to be real.", "The imaginary modes weren't calculated again with more k-points, although too few can make one where the bands are steep.", "There are imaginary modes at 4 of the 4 wavevectors that were calculated. The lowest calculated mode is 281i cm⁻¹ at A. It has 87% of its kinetic energy on O and 10% on Co. O moves furthest. So the crystal, as calculated, would distort at 0 K.", "The remaining notes are on the crystal's structure and ground state.", "The crystal comes out as a metal with its U, which suits insulators: a U favours moments, and an order of charges or orbitals that would open a gap can be missed."]}, "run_times": {"this_property": ["Our DFT code, r²SCAN+U single point, 128 runs: from 21 s (27 atoms, 144 k-points) to 4.1 min (54 atoms, 72 k-points) on 16 vCPUs, summing to 3.6 h.", "phonopy, phonon spectrum and thermal properties from given force constants (27 atoms): 2 s on 4 vCPUs (AMD EPYC).", "phonopy, phonon density of states from given force constants (27 atoms): 2 s on 4 vCPUs (AMD EPYC).", "Together these used 58 vCPU-hours."]}}